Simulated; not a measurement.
{"formula": "LiAlO2", "space_group": "I4_1/amd", "property": "relaxed structure and formation energy", "method": {"name": "r²SCAN", "program": "dft", "known_error": "On oxides and halides in our tests, it missed measured formation enthalpies by 0.07 eV per atom and volumes by 1% on average. Its competing phases and elements may have used one too. Put on one zero, their energies agreed within 0.13 meV per atom in nine of ten, but about one magnetic run in fifty ended in another state."}, "notes": ["A learned potential took the relaxation's first steps, and DFT finished it. No distortion of lower symmetry was looked for, except any that an order of spins or orbitals brings, so the crystal may be unstable against one.", "The hull is built from a list of measured and predicted phases of these elements, in the same method. Most of those were relaxed by a learned potential and then loosely by DFT, which in a few left the potential's cell as it was.", "The formation energy is relative to bcc Li, fcc Al and O₂ molecules.", "The gap in r²SCAN is typically 20 to 30% too narrow, by our tests."], "values": {"formation_energy_eV_per_atom": -2.936, "energy_above_hull_meV_per_atom": 32, "cohesive_energy_eV_per_atom": 5.65, "band_gap_eV": 7.12, "gap_is_direct": false, "least_direct_gap_eV": 7.39, "density_g_per_cm3": 3.53, "volume_Å3_per_atom": 7.76, "magnetic_order": "none", "dimensions_of_bonding": 3, "is_polar": false, "nearest_neighbours_Å": {"Al–O": 1.88, "Li–O": 1.94}, "neighbours": {"Li": "6 O (4 at 1.94 and 2 at 2.27 Å) [LiO₆ octahedron, uneven bonds, angles 84 to 96°]", "Al": "6 O (2 at 1.88 and 4 at 1.94 Å) [AlO₆ octahedron, angles 84 to 96°]", "O": "3 Al (1 at 1.88 and 2 at 1.94 Å) and 3 Li (2 at 1.94 and 1 at 2.27 Å)"}, "shortest_distances_of_other_pairs_Å": {"Li–Al": 2.73, "Li–Li": 2.84, "Al–Al": 2.84}, "lowest_mixture_of_other_formulas": [{"formula": "LiAl5O8", "space_group": "P4_332", "share_of_atoms": 0.583, "formation_energy_eV_per_atom": -3.235, "structure_is_from": "the Materials Project"}, {"formula": "Li5AlO4", "space_group": "Pbca", "share_of_atoms": 0.417, "formation_energy_eV_per_atom": -2.396, "structure_is_from": "the Materials Project"}], "energy_above_that_mixture_meV_per_atom": -51}, "measured": ["Measured: density 3.51 g/cm³ (δ).", "Measured on LiAlO2 (phase not stated): formation enthalpy -1190 kJ/mol (298 K).", "Measured on LiAlO2 (phase not stated): formation enthalpy -1188.7 kJ/mol (298 K).", "Measured on LiAlO2 (P41212): volume 10.52 Å³/atom (diffraction).", "Measured on LiAlO2 (P41212): volume 10.43 Å³/atom (345 K, diffraction)."], "structure": {"origin_choice": 2, "cell": {"a": 3.866, "c": 8.303}, "sites": [["Li", "4a", 0, 0.75, 0.125], ["Al", "4b", 0, 0.25, 0.375], ["O", "8e", 0, 0.25, 0.1488]], "relaxed_in": "r²SCAN", "before_relaxation": {"source": "a calculated one from the Open Quantum Materials Database", "space_group": "I4_1/amd", "origin_choice": 2, "cell": {"a": 3.883, "c": 8.263}, "sites": [["Li", "4a", 0, 0.75, 0.125], ["Al", "4b", 0, 0.25, 0.375], ["O", "8e", 0, 0.25, 0.1474]]}}, "notes_on_the_results": {"notes": ["Through its 6 O, Li shares edges with 4 Li and 8 Al, and corners with 4 Li (Li–O–Li 168°) and 2 Al. Through its 6 O, Al shares edges with 8 Li and 4 Al, and corners with 2 Li and 4 Al (Al–O–Al 168°).", "The crystal lies 32 meV per atom above another structure of this formula, a measured one (COD 9009880) in space group R-3m. That structure has a formation energy of −2.968 eV per atom and 8.0 Å³ per atom, and is listed with 4 atoms in its primitive cell. On its own mesh of k-points, that structure's gap is 7.5 eV in r²SCAN.", "No moments survive from a start with parallel spins.", "The band gap is indirect, from the zone-boundary point k = (0.5, 0.5, 0.5) to Γ. The least direct gap lies at Γ. Here k is in the reciprocal axes of the conventional cell."]}, "run_times": {"relaxation_and_ground_state": ["r²SCAN single point, 2 runs (8 atoms): 6 s (147 k-points, spin-polarised) and 6 s (600 k-points) on 4 vCPUs (AMD EPYC).", "r²SCAN relaxation (8 atoms, 147 k-points, 6 steps): 6 s on 4 vCPUs (AMD EPYC).", "r²SCAN single point with band energies, 2 runs (8 atoms, 147 k-points): 5 s (bands at 13 k-points) and 6 s (bands at 100 k-points) on 4 vCPUs (AMD EPYC).", "Together these used 1.9 vCPU-minutes."]}}